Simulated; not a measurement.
{"formula": "Mg2TeSe", "space_group": "P3m1", "property": "spin–orbit splittings at the band edges", "method": {"name": "r²SCAN with spin–orbit coupling", "program": "dft", "known_error": "In our tests on 11 semiconductors with no atom heavier than tellurium, r²SCAN's split-off energies were typically 5% under the measured ones (in Carrier and Wei, arXiv:cond-mat/0403409), while its gaps are usually too narrow, and its spin splittings have had only one test against measurement (Sakano et al., arXiv:1205.3005)."}, "notes": ["The bands, and so the gap, were made self-consistent with spin–orbit coupling, with no atom moved.", "The remaining notes are on the crystal's structure and ground state.", "The gap in r²SCAN+rVV10 is typically 20 to 30% too narrow, by our tests.", "With spin–orbit coupling a gap in r²SCAN+rVV10 is usually too narrow, so it needn't be nearer the real one than the gap without."], "caution": "Some of these results are doubtful; see the notes after them.", "structure": {"cell": {"a": 4.38, "c": 7.116}, "sites": [["Mg", "1a", 0, 0, 0], ["Mg", "1b", "1/3", "2/3", 0.4598], ["Te", "1a", 0, 0, 0.6073], ["Se", "1b", "1/3", "2/3", 0.0989]], "relaxed_in": "r²SCAN+rVV10", "starting_structure": "a calculated one from the Alexandria database"}, "values": {"r²SCAN_gap_without_the_coupling_eV": 2.45, "r²SCAN_gap_with_the_coupling_eV": 2.19, "valence_top_at": "Γ", "conduction_bottom_at": "Γ", "valence_spin_splitting_meV": 0, "valence_spin_splitting_coefficient_α_eV_Å": "under 0.05", "conduction_spin_splitting_meV": 0, "conduction_spin_splitting_coefficient_α_eV_Å": "under 0.05"}, "ground_state": {"method": "r²SCAN+rVV10", "program": "dft", "energy_above_hull_meV_per_atom": 35, "magnetic_order": "none"}, "notes_on_the_results": {"notes": ["Without the coupling, the valence edge at Γ has three levels within 463 meV. With it, the second pair of levels there lies 326 meV lower than the first, and the third 946 meV lower. The closest fit to one threefold level has a split-off energy of 674 meV. That doesn't count as a value, since levels so far apart may be unrelated, and fit by chance.", "Without the coupling, the conduction edge isn't a threefold level that lies clear of the other bands, so it gets no split-off energy.", "Spins at the valence edge: the band's two branches lie within 1 meV of each other. Near Γ they have no splitting that is linear in k, or one with a coefficient under 0.05 eV Å.", "Spins at the conduction edge: the band's two branches lie within 1 meV of each other. Near Γ they have no splitting that is linear in k, or one with a coefficient under 0.05 eV Å. The fit gives about 0.010, which is too small to be resolved here.", "The remaining notes are on the crystal's structure and ground state.", "Another structure of this formula, one from Alexandria in space group I-42d, lies 12 meV per atom below the crystal."]}, "run_times": {"this_property": ["r²SCAN single point, 2 runs (4 atoms): 6 s (108 k-points) and 11 s (450 k-points) on 4 vCPUs (AMD EPYC).", "r²SCAN single point with band energies, 2 runs (4 atoms, 108 k-points): 6 s (bands at 7 k-points) and 11 s (bands at 68 k-points) on 4 vCPUs (AMD EPYC).", "r²SCAN+SOC single point with band energies (4 atoms, 108 k-points, with a search for the band edges over many further k-points): 13 s on 16 vCPUs (AMD EPYC).", "Together these used 5.7 vCPU-minutes."]}}